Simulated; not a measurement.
{"formula": "LiAc2NpS5", "space_group": "Cmc2_1", "property": "relaxed structure and formation energy", "method": {"name": "r²SCAN", "program": "dft", "known_error": "On compounds of Pa to Cm in our tests, with or without rVV10, it missed over 50 measured formation enthalpies by 0.07 to 0.08 eV per atom and 147 volumes by 2.2% on average."}, "notes": ["A learned potential took the relaxation's first steps, and DFT finished it. No distortion of lower symmetry was looked for, except any that an order of spins or orbitals brings, so the crystal may be unstable against one.", "The values with spin–orbit coupling rest on a further run, with no atom moved and the spins started along c. All the others leave it out. With Pa to Cm we haven't tested the coupling's effect on the formation energy against measurement, and it can differ much between functionals and between programs.", "The hull is built from a list of measured and predicted phases of these elements, in the same method. Most of those were relaxed by a learned potential and then loosely by DFT, which in a few left the potential's cell as it was.", "In our tests the cohesive energies of Th to Cm missed by up to 1 eV per atom.", "A label such as Ac1 counts that element's sites, in the structure's order.", "The formation energy is relative to bcc Li, fcc Ac, α-Np and orthorhombic S₈.", "Our list of phases has no other structure of this formula, so none was compared.", "A partly filled 5f shell has several states in r²SCAN, and a calculation can end in one that is up to 0.1 eV per atom above the lowest, with another gap and another ranking of the magnetic orders.", "The moments on neptunium are the spins alone, without the orbital moment, which opposes the spin and is usually as large or larger. The real moments on neptunium, and their order, may be quite different, or they may vanish.", "Actinium and neptunium have no stable isotopes, so this crystal is radioactive.", "With spin–orbit coupling a gap in r²SCAN is usually too narrow, so it needn't be nearer the real one than the gap without.", "r²SCAN can choose the wrong magnetic order, or give one to a crystal that really has none."], "caution": "Some of these results are doubtful; see the notes after them.", "structure": {"cell": {"a": 4.18, "b": 17.143, "c": 12.34}, "sites": [["Li", "4a", 0, 0.0138, 0], ["Ac", "4a", 0, 0.3771, 0.1799], ["Ac", "4a", 0, 0.3889, 0.7959], ["Np", "4a", 0, 0.304, 0.4793], ["S", "4a", 0, -0.002, 0.6959], ["S", "4a", 0, 0.1381, 0.4804], ["S", "4a", 0, 0.1954, 0.1333], ["S", "4a", 0, 0.2087, 0.8244], ["S", "4a", 0, 0.4556, 0.4189]], "relaxed_in": "r²SCAN", "before_relaxation": {"source": "a calculated one from the Alexandria database", "space_group": "Cmc2_1", "cell": {"a": 4.163, "b": 17.036, "c": 12.203}, "sites": [["Li", "4a", 0, 0.0178, 0], ["Ac", "4a", 0, 0.3742, 0.176], ["Ac", "4a", 0, 0.3898, 0.7904], ["Np", "4a", 0, 0.3015, 0.4728], ["S", "4a", 0, 0.0003, 0.6959], ["S", "4a", 0, 0.1382, 0.4768], ["S", "4a", 0, 0.1927, 0.1228], ["S", "4a", 0, 0.2099, 0.8227], ["S", "4a", 0, 0.4527, 0.4175]]}}, "values": {"formation_energy_eV_per_atom": -2.246, "energy_above_hull_meV_per_atom": 26, "cohesive_energy_eV_per_atom": 5.33, "band_gap_eV": 0.25, "gap_is_direct": false, "least_direct_gap_eV": 0.37, "density_g_per_cm3": 6.45, "volume_Å3_per_atom": 24.56, "magnetic_order": "antiferromagnetic", "kind_of_order_is_decided_in_this_method": false, "net_moment_μB_per_formula_unit": 0.0, "formation_energy_with_spin_orbit_eV_per_atom": -2.221, "band_gap_with_spin_orbit_eV": 0.0, "dimensions_of_bonding": 3, "is_polar": true, "nearest_neighbours_Å": {"Li–S": 2.38, "Np–S": 2.7, "Ac–S": 3.0}, "neighbours": {"Li": "4 S (2 at 2.38, 1 at 2.43 and 1 at 2.62 Å) [LiS₄, with angles of 90, 100, 116 and 123°]", "Ac1 and Ac2": "8 S at 3.00 to 3.24 Å", "Np": "6 S (1 at 2.70, 2 at 2.83 and 3 at 2.84 Å) [NpS₆ octahedron, angles 84 to 100°]", "S1": "1 Li at 2.43 Å and 4 Ac (2 at 3.00 and 2 at 3.06 Å)", "S2": "1 Li at 2.62 Å, 1 Np at 2.84 Å and 4 Ac (2 at 3.13 and 2 at 3.24 Å)", "S3 and S4": "2 Np at 2.83 to 2.84 Å and 3 Ac at 3.11 to 3.24 Å", "S5": "2 Li at 2.38 Å (123° apart), 1 Np at 2.70 Å and 2 Ac at 3.07 and 3.24 Å"}, "shortest_distances_of_other_pairs_Å": {"Li–Np": 3.77, "Li–Ac": 3.85, "Ac–Np": 3.9}, "lowest_mixture_of_other_formulas": [{"formula": "LiAcS2", "space_group": "P2_1/c", "share_of_atoms": 0.444, "formation_energy_eV_per_atom": -2.164, "structure_is_from": "Alexandria"}, {"formula": "Ac2S3", "space_group": "Pnma", "share_of_atoms": 0.278, "formation_energy_eV_per_atom": -2.536, "structure_is_by_analogy": true}, {"formula": "Np2S3", "space_group": "Pnma", "share_of_atoms": 0.278, "formation_energy_eV_per_atom": -2.181, "structure_is_from": "the Materials Project"}], "energy_above_that_mixture_meV_per_atom": 26}, "notes_on_the_results": {"notes": ["The lowest orders lie so close that the rougher and the final runs rank them differently, so the kind of order isn't decided.", "Through its 4 S, Li shares edges with 4 Ac, and corners with 2 Li (Li–S–Li 123°), 4 Ac and 3 Np. Through its 8 S, Ac1 shares faces with 3 Ac and 1 Np, edges with 2 Li, 3 Ac and 2 Np, and corners with 2 Li, 4 Ac and 2 Np. Through its 8 S, Ac2 shares faces with 3 Ac, edges with 2 Li, 3 Ac and 3 Np, and corners with 2 Li, 4 Ac and 3 Np. Through its 6 S, Np shares a face with 1 Ac, edges with 5 Ac and 2 Np, and corners with 3 Li and 5 Ac.", "Its gap is called direct or indirect in the zone of the magnetic cell, which is twice as large as the crystal's primitive cell and folds its bands. r²SCAN puts the filled 5f levels of neptunium too high and the empty ones too low, so the real gap may be much wider than r²SCAN's.", "With spin–orbit coupling any gap is at most 0.03 eV.", "A run with spin–orbit coupling can settle in several states, so it was started both afresh and from the saved density of a run without the coupling. The two ended 4 meV per Np atom apart, which is too close to rank. The values with the coupling are those of the start from the density, and the fresh start had a gap of 0.16 eV. These starts can't rule out a still lower state. Each run that read the density was on the DFT code, and its time includes a repeat of the run that saved it."]}, "run_times": {"relaxation_and_ground_state": ["The learned potential PET-OMat, first guess at the structure, which DFT may not use (18 atoms): 10 s on 4 vCPUs (Intel Xeon).", "r²SCAN single point (18 atoms, 24 k-points, spin-polarised): 4.2 min on 4 vCPUs (Intel Xeon).", "r²SCAN single point, 11 runs (spin-polarised): from 44 s (18 atoms, 120 k-points, light settings) to 9.1 min (36 atoms, 96 k-points) on 16 vCPUs (Intel Xeon), summing to 40 min.", "r²SCAN relaxation, 2 runs (spin-polarised): 14 min (36 atoms, 24 k-points, 6 steps) and 22 min (18 atoms, 120 k-points, 10 steps) on 16 vCPUs (Intel Xeon).", "r²SCAN single point with band energies, 4 runs (36 atoms, spin-polarised): from 3.0 min (12 k-points, bands at 14 k-points) to 20 min (96 k-points, bands at 86 k-points) on 16 vCPUs (Intel Xeon), summing to 48 min.", "r²SCAN+SOC single point with band energies, 2 runs (36 atoms, 12 k-points, bands at 14 k-points): 37 to 39 min each on 16 vCPUs (Intel Xeon).", "Together these used 53 vCPU-hours."]}}